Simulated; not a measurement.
{"formula": "LiSn(NH2)3", "space_group": "P2_1/c", "property": "relaxed structure and formation energy", "method": {"name": "r²SCAN+rVV10", "program": "dft", "known_error": "On layered crystals in our tests, it missed measured formation enthalpies by 0.08 eV per atom and volumes by 1.9% on average. Its competing phases and elements may have used one too. Put on one zero, their energies agreed within 0.13 meV per atom in nine of ten, but about one magnetic run in fifty ended in another state."}, "notes": ["The values with spin–orbit coupling rest on a further run, with no atom moved. All the others leave it out.", "The hull is built from a list of measured and predicted phases of these elements, in the same method. Most of those were relaxed by a learned potential and then loosely by DFT, which in a few left the potential's cell as it was.", "The formation energy leaves out zero-point energy, which matters with so much hydrogen, and in our tests those of compounds rich in N–H bonds lay 0.06 to 0.19 eV per atom below their measured enthalpies.", "A label such as N1 counts that element's sites, in the structure's order.", "The formation energy is relative to bcc Li, grey Sn, N₂ molecules and H₂ molecules.", "Our list of phases has no other structure of this formula, so none was compared.", "The gap in r²SCAN+rVV10 is typically 20 to 30% too narrow, by our tests."], "values": {"formation_energy_eV_per_atom": -0.394, "energy_above_hull_meV_per_atom": 0, "cohesive_energy_eV_per_atom": 3.44, "band_gap_eV": 3.13, "gap_is_direct": false, "least_direct_gap_eV": 3.18, "density_g_per_cm3": 2.49, "volume_Å3_per_atom": 10.52, "magnetic_order": "none", "formation_energy_with_spin_orbit_eV_per_atom": -0.392, "band_gap_with_spin_orbit_eV": 3.12, "least_direct_gap_with_spin_orbit_eV": 3.17, "dimensions_of_bonding": 2, "is_polar": false, "nearest_neighbours_Å": {"N–H": 1.02, "Li–N": 2.02, "Sn–N": 2.15}, "neighbours": {"Li": "4 N at 2.02 to 2.16 Å [LiN₄ tetrahedron, angles 90 to 121°]", "Sn": "3 N (1 at 2.15, 1 at 2.16 and 1 at 2.19 Å) [SnN₃ trigonal pyramid]", "N1 and N2": "2 H at 1.02 Å (105 to 107° apart), 1 Li at 2.02 to 2.03 Å and 1 Sn at 2.15 to 2.16 Å", "N3": "2 H at 1.02 Å (103° apart), 2 Li at 2.10 and 2.16 Å and 1 Sn at 2.19 Å", "H1, H2, H3 and H4": "1 N at 1.02 Å, facing 1 N at 2.76 to 2.95 Å (N–H···N 140 to 164°, beyond van der Waals contact)", "H5": "1 N at 1.02 Å", "H6": "1 N at 1.02 Å, facing 1 N at 3.05 Å (N–H···N 127°, beyond van der Waals contact)"}, "shortest_distances_of_other_pairs_Å": {"Li–Li": 2.49, "Li–Sn": 3.07}, "lowest_mixture_of_other_formulas": [{"formula": "NH3", "space_group": "P2_13", "share_of_atoms": 0.485, "formation_energy_eV_per_atom": -0.365, "structure_is_from": "the Materials Project"}, {"formula": "LiNH2", "space_group": "I-4", "share_of_atoms": 0.364, "formation_energy_eV_per_atom": -0.587, "structure_is_from": "the Materials Project"}, {"formula": "Sn", "share_of_atoms": 0.091}, {"formula": "N2", "space_group": "P4_2/mnm", "share_of_atoms": 0.061, "formation_energy_eV_per_atom": -0.047, "structure_is_from": "the Materials Project"}], "energy_above_that_mixture_meV_per_atom": -1}, "structure": {"cell": {"a": 7.978, "b": 7.034, "c": 11.637, "beta": 134.88}, "sites": [["Li", "4e", 0.122, 0.012, 0.4703], ["Sn", "4e", 0.2041, 0.6451, 0.7275], ["N", "4e", 0.1617, 0.2226, 0.9267], ["N", "4e", 0.2511, 0.6978, 0.9307], ["N", "4e", 0.2537, 0.5589, 0.1974], ["H", "4e", 0.1969, 0.6679, 0.4245], ["H", "4e", 0.2078, 0.2171, 0.8647], ["H", "4e", 0.2753, 0.1362, 0.0245], ["H", "4e", 0.2891, 0.0191, 0.7863], ["H", "4e", 0.4072, 0.5486, 0.2256], ["H", "4e", 0.4267, 0.6944, 1.0355]], "relaxed_in": "r²SCAN+rVV10", "before_relaxation": {"source": "a calculated one from the Materials Project", "space_group": "P2_1/c", "cell": {"a": 8.807, "b": 7.785, "c": 12.101, "beta": 131.61}, "sites": [["Li", "4e", 0.1309, 0.009, 0.4749], ["Sn", "4e", 0.1777, 0.6631, 0.7111], ["N", "4e", 0.1382, 0.2416, 0.9244], ["N", "4e", 0.224, 0.6847, 0.9118], ["N", "4e", 0.2325, 0.5673, 0.1846], ["H", "4e", 0.1696, 0.6998, 0.4134], ["H", "4e", 0.1888, 0.225, 0.8698], ["H", "4e", 0.2258, 0.1625, 0.0145], ["H", "4e", 0.242, 0.0129, 0.7563], ["H", "4e", 0.3779, 0.5678, 0.2248], ["H", "4e", 0.3779, 0.6917, 0.9991]]}}, "notes_on_the_results": {"notes": ["DFT reaches this structure both by itself and after a learned potential has taken the relaxation's first steps. No distortion of lower symmetry was looked for, except any that an order of spins or orbitals brings, so the crystal may be unstable against one.", "Through its 4 N, Li shares edges with 1 Li and 1 Sn, and corners with 2 Sn. Through its 3 N, Sn shares an edge with 1 Li, and corners with 2 Li.", "The strongest bonds, judged by their lengths, form layers, and the shortest contact between those is H–H at 2.20 Å. Between atoms other than H it is N–N at 3.66 Å.", "No moments survive from a start with parallel spins.", "The band gap is indirect, from a point near k = (0.06, 0.33, −0.16) to Γ. The least direct gap lies at Γ. Here k is in the reciprocal axes of the conventional cell."]}, "run_times": {"relaxation_and_ground_state": ["The learned potential PET-MAD, first guess at the structure, which DFT may not use (44 atoms): 21 s on 4 vCPUs (AMD EPYC).", "r²SCAN+rVV10 single point, 3 runs (44 atoms): from 8 s (3×3×3 k-mesh) to 13 s (24 k-points, spin-polarised) on 16 vCPUs (AMD EPYC), summing to 33 s.", "r²SCAN+rVV10 relaxation, 5 runs (44 atoms): from 8 s (3×3×3 k-mesh, 2 steps) to 24 s (24 k-points, 12 steps) on 16 vCPUs (AMD EPYC), summing to 74 s.", "r²SCAN+rVV10 single point with band energies, 3 runs (44 atoms, 24 k-points): from 13 s (bands at 31 k-points) to 14 s (bands at 70 k-points) on 16 vCPUs (AMD EPYC), summing to 40 s.", "r²SCAN+rVV10+SOC single point with band energies (44 atoms, 3×3×3 k-mesh, bands at 14 k-points): 22 s on 16 vCPUs (AMD EPYC).", "Together these used 46 vCPU-minutes."]}}